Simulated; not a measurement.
{"series": "Zr adatoms on faces of Pd", "what_changes": "the face", "about": "These values are gathered from the members' own records, and the series may have further members that aren't given here. A pair of members is compared in the methods that have both. The methods disagree on it if two put it in opposite orders, each by more than any stated margin, and it's otherwise too close to tell if one is within that margin. Signs are counted likewise. A percentage is null where the mean size is within the margin. Agreement between methods doesn't show that they're right.", "quantities": [{"quantity": "barrier for hopping, in the easiest direction, in eV", "methods_and_checks": ["Plane-wave PAW in the DFT code. Sites and paths were searched on a learned potential that was corrected to each member's first method, and were converged in every semilocal one, while any hybrid's values are single points. A barrier for hopping is the highest saddle on the lowest route that was found from the adatom's lowest site to a copy of it, less that site's energy. On flat faces, mostly of metals, r²SCAN+rVV10's barriers have a median error of 26% against 87 measurements, which misses our mark of 20%."], "members": [{"member": "Pd(100)", "note": "Its own record lists a doubt.", "PBEsol": 1.263, "r²SCAN+rVV10": 1.256, "RPBE": 1.192}, {"member": "Pd(111)", "note": "Its own record lists a doubt.", "PBEsol": 0.139, "r²SCAN+rVV10": 0.12, "RPBE": 0.098}], "agreement": {"margin": 0.02, "all methods": {"on_each_member's_sign": {"agree": 2, "disagree": 0}, "on_each_pair's_order": {"agree": 1, "disagree": 0}}, "r²SCAN+rVV10 against PBEsol": {"on_each_member's_sign": {"agree": 2, "disagree": 0}, "on_each_pair's_order": {"agree": 1, "disagree": 0}, "mean_difference": -0.013, "mean_absolute_difference_as_percent_of_the_mean_size": 1.9, "mean_absolute_difference_in_changes_between_members_as_percent_of_their_mean_size": 1.1}, "RPBE against PBEsol": {"on_each_member's_sign": {"agree": 2, "disagree": 0}, "on_each_pair's_order": {"agree": 1, "disagree": 0}, "mean_difference": -0.056, "mean_absolute_difference_as_percent_of_the_mean_size": 8.0, "mean_absolute_difference_in_changes_between_members_as_percent_of_their_mean_size": 2.7}}}, {"quantity": "adsorption energy, in eV", "methods_and_checks": ["Plane-wave PAW in the DFT code. Sites and paths were searched on a learned potential that was corrected to each member's first method, and were converged in every semilocal one, while any hybrid's values are single points. An adsorption energy is from the clean slab and the free atom, and is negative where the atom binds. Against 26 measured adsorption energies of metal atoms, nearly all on metals, r²SCAN+rVV10's median error is 26% (0.53 eV; always guessing the measured median gives 15%), and it binds too strongly in 21. That misses our mark of 10%."], "members": [{"member": "Pd(100)", "note": "Its own record lists a doubt.", "PBEsol": -8.865, "r²SCAN+rVV10": -8.011, "RPBE": -7.428}, {"member": "Pd(111)", "note": "Its own record lists a doubt.", "PBEsol": -8.151, "r²SCAN+rVV10": -7.26, "RPBE": -6.746}], "agreement": {"margin": 0.02, "all methods": {"on_each_member's_sign": {"agree": 2, "disagree": 0}, "on_each_pair's_order": {"agree": 1, "disagree": 0}}, "r²SCAN+rVV10 against PBEsol": {"on_each_member's_sign": {"agree": 2, "disagree": 0}, "on_each_pair's_order": {"agree": 1, "disagree": 0}, "mean_difference": 0.873, "mean_absolute_difference_as_percent_of_the_mean_size": 10.3, "mean_absolute_difference_in_changes_between_members_as_percent_of_their_mean_size": 5.2}, "RPBE against PBEsol": {"on_each_member's_sign": {"agree": 2, "disagree": 0}, "on_each_pair's_order": {"agree": 1, "disagree": 0}, "mean_difference": 1.42, "mean_absolute_difference_as_percent_of_the_mean_size": 16.7, "mean_absolute_difference_in_changes_between_members_as_percent_of_their_mean_size": 4.5}}}]}